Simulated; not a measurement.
{"what": "The passage of one Cd atom through graphene with a six-atom hole (one ring) whose 6 rim atoms each carry one H.", "series": ["Metals through graphene with a six-atom hole (one ring) whose 6 rim atoms each carry one H (the metal changes)", "Cd through openings in graphene (the opening changes)", "Cd through sheets with a six-atom hole (one ring) whose 6 rim atoms each carry one H (the sheet changes)"], "method": "Plane-wave PAW DFT in our DFT code, with a smooth cutoff about 510 eV, Gaussian smearing of 0.05 eV, a dipole correction and a search for lower electronic states at each minimum and top. Structures, and every value that names no other method, are from r²SCAN+rVV10 on a shifted 2×2 k-mesh, at its own lattice constant. The values of HSE06+rVV10, rev-vdW-DF2, RPBE are single points at those structures, and not their own minima or saddles. HSE06's rVV10 has our DFT code's own fitted damping. RPBE has no dispersion. Each value under energies includes the change that r²SCAN+rVV10 gave on a shifted 4×4 k-mesh. The periodic cell is neutral, with one guest, and the sheet free-standing, with no substrate, metal film or field. Energies are static, with no zero-point or thermal terms, and with collinear spin and no spin–orbit coupling.", "search": "The learned potential PET-MAD-S 1.6 proposed the structures: it dropped the atom on up to ten spots of each face (or of one, where they're alike) and put it at 16 random places in the sheet, all within 3.4 Å of the defect's middle, and relaxed 9 ways through, of which 1 had its minima relaxed in DFT. The minima and tops given here were then relaxed in r²SCAN+rVV10, with every atom free and the cell fixed, the tops by a climbing elastic band. The atom was also dropped into the widest channel in r²SCAN+rVV10 itself. The path is the lowest over all those hops, which may be joined through copies by symmetry. Hops that looked far lower than the highest weren't climbed. No path was tried on which the atom stays behind in place of one of the sheet's, so a lower route may exist.", "lab_check": "The barriers are unchecked, as we found no measured one for a metal's passage through a known opening. Against related measurements, mostly on supported sheets or bulk crystals, r²SCAN+rVV10 missed two of our marks. Taking a top under the free atom's energy plus 0.3 eV as passable, it gave 4 of 5 reported outcomes (3 of them inferred with DFT's help), but not the only one that was blocked, Au at bilayer silica. For K on graphene it gave a binding 46% (0.46 eV) stronger, and a height just over 7% lower, than those on graphite, against marks of 25% and 7%. It met our marks on 6 bond lengths in graphene's holes (1.2% off on average; 4 are EXAFS fits of N-doped carbon powders) and on adatoms' sites and magnetism (5 of 6 right, but not Co's site).", "known_errors": "The search can miss a lower path or minimum. A second one, with other random starts and twice the effort, moved 5 of 58 random cases' barriers by over 0.1 eV: one down by 0.4 eV (53%), and four up by 8 to 14%. Another learned potential led DFT to a barrier over 0.1 eV lower in 2 of 27 (by 4 to 5%), and to such a deeper minimum in 1 of 28 (by 7% of its binding). Cells about twice as large moved 10 barriers by 0.05 eV on average (1.5% of their mean, but 45% of the smallest), and their binding energies by up to 7%, though the cases that depend most on the k-mesh weren't among them. In 4 cases VASP, on the same structures, differed by up to 0.02 eV in the barrier (at most 8%) and up to 0.13 eV in the binding energy (29% of that one).", "definitions": "A minimum counts if the guest has pulled none of the sheet's atoms from its place and lies within 4.2 Å of the defect's axis, or else only where no other was found. A landing is the lowest such one that an atom dropped from that side relaxed into, which can lie within the sheet, or at which the proposed paths stopped at over 0.5 Å from the middle on that side, if the way from there has the same top. A barrier is the path's top over that landing, so it leaves out the energy to get away again afterwards. The binding energy is the free atom's and the empty sheet's, less that of the deepest minimum that counts, which needn't lie on the path. A height is over the sheet's middle plane, as that lies about the atom. The solid metal is hcp Cd.", "empty_sheet": {"cell": "C66H6", "unstrained_lattice_constant_A": 2.455, "faces_are_alike": true, "widest_straight_channel_radius_to_the_nuclei_A": 1.82, "buckling_A": 0.02, "cell_moment_muB": {"r²SCAN+rVV10": 0.0, "HSE06+rVV10": 0.0, "rev-vdW-DF2": 0.0, "RPBE": 0.0}, "work_function_of_the_upper_face_eV": 4.26, "about": "This is the lowest form that was found from starts near the plain cut. One whose atoms have hopped to other sites could be lower.", "largest_move_as_the_opening_relaxed_A": 0.13}, "free_atom_moment_muB": {"r²SCAN+rVV10": 0.0, "HSE06+rVV10": 0.0, "rev-vdW-DF2": 0.0, "RPBE": 0.0}, "energies": {"barrier_from_above_eV": {"r²SCAN+rVV10": 2.56, "HSE06+rVV10": 2.81, "rev-vdW-DF2": 2.56, "RPBE": 2.71}, "binding_energy_eV": {"r²SCAN+rVV10": 0.24, "HSE06+rVV10": 0.22, "rev-vdW-DF2": 0.16, "RPBE": -0.14}, "top_over_the_free_atom_eV": {"r²SCAN+rVV10": 2.32, "HSE06+rVV10": 2.59, "rev-vdW-DF2": 2.4, "RPBE": 2.85}, "deepest_minimum_over_the_solid_metal_eV": {"r²SCAN+rVV10": 1.09}, "top_over_the_solid_metal_eV": {"r²SCAN+rVV10": 3.64}, "deepest_minimum_over_an_adatom_on_the_perfect_sheet_eV": {"r²SCAN+rVV10": -0.06, "HSE06+rVV10": -0.04, "rev-vdW-DF2": -0.02, "RPBE": 0.02}, "top_over_an_adatom_on_the_perfect_sheet_eV": {"r²SCAN+rVV10": 2.49, "HSE06+rVV10": 2.76, "rev-vdW-DF2": 2.54, "RPBE": 2.73}}, "agreement": {"barrier_from_above": "The 4 functionals span 0.25 eV (10% of r²SCAN+rVV10's value), and agree on the sign.", "binding_energy": "The 4 functionals span 0.38 eV (158% of r²SCAN+rVV10's value), and differ in sign.", "top_over_the_free_atom": "The 4 functionals span 0.53 eV (23% of r²SCAN+rVV10's value), and agree on the sign."}, "rates": {"about": "log₁₀ of the passages a second of an atom at the upper landing, by Arrhenius's law with an assumed, and not calculated, attempt frequency of 10¹³ per second. It leaves out getting away on the far side, and the atom's leaving by easier ways.", "at_100_C": {"r²SCAN+rVV10": -21.6, "HSE06+rVV10": -25.0, "rev-vdW-DF2": -21.6, "RPBE": -23.6, "spread_in_decades": 3.4}, "at_400_C": {"r²SCAN+rVV10": -6.2, "HSE06+rVV10": -8.0, "rev-vdW-DF2": -6.2, "RPBE": -7.3, "spread_in_decades": 1.9}}, "landing_from_above": {"height_A": 2.61, "nearest_neighbours_A": {"H": [3.11, 3.12, 3.19, 3.22, 3.29, 3.3], "C": [3.71, 3.71]}, "guest_hirshfeld_moment_muB": 0.0, "guest_bader_charge_e": 0.07, "largest_move_of_a_sheet_atom_A": 0.16, "cell_moment_muB": {"r²SCAN+rVV10": 0.0, "HSE06+rVV10": 0.0, "rev-vdW-DF2": 0.0, "RPBE": 0.0}, "work_function_of_the_upper_face_eV": 4.22}, "top_of_the_path": {"height_A": 0.0, "nearest_neighbours_A": {"H": [2.15, 2.15, 2.15, 2.15, 2.33, 2.33]}, "guest_hirshfeld_moment_muB": 0.0, "guest_bader_charge_e": 0.25, "largest_move_of_a_sheet_atom_A": 1.27, "cell_moment_muB": {"r²SCAN+rVV10": 0.0, "HSE06+rVV10": 0.0, "rev-vdW-DF2": 0.0, "RPBE": 0.0}, "work_function_of_the_upper_face_eV": 4.08, "energy_of_bending_the_sheet_alone_eV": 1.09}, "path": {"about": "From above to below, in r²SCAN+rVV10, without the finer mesh. Energies count from the landing from above, and the images' include the smearing's entropy.", "steps": [{"minimum_eV": 0.0, "height_A": 2.61, "nearest_neighbours_A": {"H": [3.11, 3.12, 3.19, 3.22, 3.29, 3.3], "C": [3.71, 3.71]}}, {"hop": "climbed", "top_eV": 2.54, "images_height_A": [2.61, 2.66, 2.41, 1.29, 0.0, -1.48, -2.5, -2.56, -2.61], "images_eV": [0.0, 0.03, 0.17, 1.29, 2.54, 1.04, 0.1, 0.01, 0.0], "images_cell_moment_muB": [0, 0, 0, 0, 0, 0, 0, 0, 0]}, {"minimum_eV": 0.0, "height_A": -2.61, "nearest_neighbours_A": {"H": [3.11, 3.12, 3.19, 3.22, 3.29, 3.3], "C": [3.71, 3.71]}}], "crosses_this_far_from_the_axis_A": 0.0}, "structures": {"about": "Cartesian positions in Å, from r²SCAN+rVV10, of the guest and of 24 of the sheet's atoms about its way.", "cell": [[14.728, 0.0, 0.0], [-7.364, 12.755, 0.0], [0.0, 0.0, 14.0]], "empty": ["C -1.22 3.55 0.00", "C 0.00 2.89 -0.01", "C 2.47 -2.83 0.00", "C 2.51 -1.45 0.00", "C 2.51 1.45 -0.01", "C 3.69 0.72 0.00", "C 1.22 3.55 -0.01", "C 2.47 2.83 -0.01", "C 3.69 -0.72 0.00", "C -3.69 0.72 0.00", "C -2.47 -2.83 0.01", "C -1.22 -3.55 0.01", "C -3.69 -0.72 0.00", "C -2.51 -1.45 0.01", "C -2.50 1.45 0.00", "C -2.47 2.83 0.00", "C 0.00 -2.89 0.01", "C 1.22 -3.55 0.00", "H -1.57 -0.91 0.01", "H -1.57 0.91 0.00", "H 0.00 1.82 -0.01", "H 1.57 0.91 -0.01", "H 1.57 -0.91 0.00", "H 0.00 -1.82 0.01"], "landing_from_above": ["Cd -0.20 0.33 2.56", "C -1.22 3.55 -0.09", "C 0.00 2.89 -0.11", "C 2.47 -2.83 0.07", "C 2.51 -1.45 0.06", "C 2.50 1.45 -0.03", "C 3.69 0.72 0.01", "C 1.22 3.55 -0.07", "C 2.47 2.83 -0.04", "C 3.69 -0.72 0.04", "C -3.69 0.72 -0.06", "C -2.47 -2.83 0.02", "C -1.22 -3.55 0.04", "C -3.69 -0.72 -0.04", "C -2.50 -1.45 -0.02", "C -2.51 1.45 -0.11", "C -2.47 2.83 -0.09", "C 0.00 -2.89 0.06", "C 1.22 -3.55 0.07", "H -1.57 -0.91 -0.04", "H -1.58 0.91 -0.16", "H 0.00 1.82 -0.17", "H 1.57 0.91 -0.06", "H 1.57 -0.91 0.07", "H 0.00 -1.82 0.06"], "top_of_the_path": ["Cd 0.00 0.00 0.01", "C -1.24 3.57 -0.61", "C 0.00 2.95 -0.86", "C 2.49 -2.84 0.49", "C 2.58 -1.44 0.52", "C 2.58 1.45 -0.51", "C 3.70 0.72 -0.12", "C 1.24 3.57 -0.61", "C 2.49 2.84 -0.49", "C 3.70 -0.72 0.12", "C -3.70 0.72 -0.12", "C -2.49 -2.84 0.49", "C -1.24 -3.57 0.62", "C -3.70 -0.72 0.12", "C -2.58 -1.45 0.52", "C -2.58 1.44 -0.52", "C -2.49 2.84 -0.49", "C 0.00 -2.95 0.87", "C 1.24 -3.57 0.62", "H -1.75 -0.88 0.91", "H -1.74 0.88 -0.90", "H 0.00 1.95 -1.26", "H 1.74 0.88 -0.89", "H 1.74 -0.88 0.90", "H 0.00 -1.95 1.28"]}, "run_times": ["relaxation with r²SCAN+rVV10 in our DFT code (2 atoms): 4 s on 8 vCPUs (AMD EPYC).", "starting structures, relaxed by the learned potential PET-MAD-S 1.6 (72 atoms): 65 s on 4 vCPUs (AMD EPYC).", "r²SCAN+rVV10 relaxations in our DFT code, with searches for lower electronic states, 9 runs (72 to 73 atoms): 57 to 511 s each on 16 vCPUs (AMD EPYC, Intel Xeon).", "a search for resting places and paths, by the learned potential PET-MAD-S 1.6 (73 atoms): 572 s on 8 vCPUs (Intel Xeon).", "r²SCAN+rVV10 climbing elastic band in our DFT code, with a search for lower electronic states at its top (73 atoms): 417 s on 16 vCPUs (AMD EPYC).", "single points in our DFT code, with searches for lower electronic states, by r²SCAN+rVV10, rev-vdW-DF2, RPBE, 4 runs (1 to 73 atoms): 33 to 600 s each on 16 vCPUs (AMD EPYC, Intel Xeon).", "HSE06+rVV10 single point in our DFT code, started from r²SCAN+rVV10's, with searches for lower electronic states, 2 runs (73 atoms): 27 to 33 s each on one H100.", "single points in our DFT code, with searches for lower electronic states, by r²SCAN+rVV10 (72 atoms): 121 s on 16 vCPUs (Intel Xeon).", "HSE06+rVV10 single point in our DFT code, started from r²SCAN+rVV10's, with searches for lower electronic states, 2 runs (1 to 72 atoms): 11 to 26 s each on one H200.", "r²SCAN+rVV10 relaxation of the solid metal in our DFT code (2 atoms): 16 s on 8 vCPUs (Intel Xeon)."]}